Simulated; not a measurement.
{"formula": "Ca4Cu", "space_group": "Pm-3m", "property": "electric field gradients and quadrupole couplings", "method": {"name": "r²SCAN", "program": "dft", "known_error": "In our tests on 74 crystals, 83 quadrupole couplings of various elements lay typically 10% from the measured ones, and within 25% four times in five, though small ones can be far off."}, "notes": ["The gradients are for atoms at rest. Vzz is the tensor's principal value of largest size. A coupling is the size of eQVzz/h, for the isotope's tabulated quadrupole moment Q (Stone, IAEA, INDC(NDS)-0833, 2021). A site's number counts its element's sites in the structure's order."], "structure": {"cell": {"a": 5.705}, "sites": [["Ca", "1a", 0, 0, 0], ["Ca", "3c", 0, 0.5, 0.5], ["Cu", "1b", 0.5, 0.5, 0.5]], "relaxed_in": "r²SCAN", "starting_structure": "a calculated one from the Alexandria database"}, "values": {"sites": {"Ca1": {"Vzz_1e21_V_per_m2": 0.0}, "Ca2": {"Vzz_1e21_V_per_m2": -2.68, "asymmetry": 0.0, "Vzz_axis": "along ⟨100⟩ (towards a neighbouring Cu)", "isotope": "43Ca", "quadrupole_coupling_size_MHz": 2.64, "highest_NQR_line_MHz": 0.566}, "Cu": {"Vzz_1e21_V_per_m2": 0.0}}}, "ground_state": {"method": "r²SCAN", "program": "dft", "energy_above_hull_meV_per_atom": 65, "magnetic_order": "none"}, "notes_on_the_results": {"notes": ["The remaining notes are on the crystal's structure and ground state.", "Another structure of this formula, one from Alexandria in space group C2/m, lies 16 meV per atom below the crystal."]}, "run_times": {"this_property": ["r²SCAN single point with electric field gradients, 2 runs (5 atoms): 24 s (11×11×11 k-mesh) and 34 s (2,000 k-points) on 4 vCPUs (Intel Xeon)."]}}